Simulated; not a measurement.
{"property": "capture of carriers at a defect's level", "host": "Hf₀.₅Zr₀.₅O₂ in hafnia's polar orthorhombic form, with Hf and Zr in alternate (001) planes", "formula": "HfZrO4", "space_group": "Pc", "defect": "C on a site of O next to La on a site of Hf", "symbol": "C_O–La_Hf", "level": "(+3/+2)", "method": "Every value is calculated by DFT, and not measured, in our plane-wave PAW DFT code. Each is under its method's name: the screened hybrid HSE06; DD-r²SCAN, which is r²SCAN with a share of 1/ε∞ = 0.205 of unscreened exact exchange; the middle-range hybrid HISS; or plain r²SCAN, whose gap is too narrow. The cell has 144 sites, on r²SCAN's lattice, with one mean-value k-point and smooth cutoffs centred on 510 eV (HSE06 and HISS) and 540 eV (DD-r²SCAN and r²SCAN). Each charge's start came from a search of many sites, shapes and spins in r²SCAN and HSE06, on an earlier build. HSE06 relaxed those starts. To find two states that a downhill path joins, one charge's structure is then given the other charge and relaxed. Each method relaxed both states at those spins, and followed each along the line through the minima, with closed shells kept unpolarised. Lower electronic states were searched for at both minima's structures, and not at the other points. The points take a looser SCF tolerance than the default, which moved a test's energy by under 0.2 meV. Where the carrier leaves its orbital on the defect, the difference of the two curves is extended as a straight line. Levels have Kumagai and Oba's correction (Phys. Rev. B 89, 195205), and count from that method's own band edges. The ions beyond the cell are added, as a second vibration that a point charge displaces, to the relaxation energies, Huang–Rhys factors, light, barriers and cross-sections. Cross-sections follow Alkauskas, Yan and Van de Walle (Phys. Rev. B 90, 075202), on each method's anharmonic curves. All take HSE06's electron–phonon coupling with the bands within 26 meV of the edge, uncorrected for the cell's charge, and a point charge's Sommerfeld factor at HSE06's harmonic mean mass. That analysis is by our own code. There is no spin–orbit coupling, dispersion term, vibrational entropy or narrowing of the gap by vibrations.", "lab_check": {"result": "This kind missed most of the marks that were set before it was compared with measurements. Only its levels passed. The figures are HSE06's, mostly for Si, Ge and GaN, and no gate oxide or silicon nitride was checked.", "levels": "Passed in HSE06 and DD-r²SCAN, and missed in the other two. 55 of 57 were found, and missed by 0.13 eV on average (10% of the gap), and by up to 0.67. DD-r²SCAN's missed by 0.13, HISS's by 0.18 and r²SCAN's by 0.28. Differences within a host missed by 0.14 eV, which is 90% of their mean size, though those over 0.2 eV had the right sign in 93% of pairs. The only three in oxides (Ga₂O₃ and ZnO) were all about 0.4 eV too shallow (34 to 71% of their depth). HSE06's gaps of GaN and AlN are 8% too narrow, and the other hybrids' 5 to 16% too wide. Oxides' gaps may be further off.", "relaxation_energies": "Missed. 20 were too large by 0.17 eV on average (53% of the measured mean), as an offset and not a factor, and the other hybrids' were larger still. In GaN about 0.07 eV of that comes from how the measured ones are defined. Changes within a host were good to 28%, and those over 0.1 eV had the right sign in 96% of pairs. Ten phonon energies were 37% too low, largely as they leave out the ions beyond the cell.", "light": "Missed. All 16 energies were too low, by 0.45 eV on average (17%; DD-r²SCAN's missed by 12% and HISS's by 11%) and by up to 1.3 in ZnO, though changes over 0.2 eV within a host all had the right sign. Ten widths in GaN were within 11% on average, but their order was unreliable.", "cross_sections": "Missed badly. 30 of 44 got a value. The 16 that release under three times their relaxation energy were off by a median factor of 10, and by up to 10⁵. The other 14 were off by a median factor of about 6,000, and by up to 10¹⁰ or more, nearly all too low, as were all 7 at attractive centres.", "barriers": "Missed. The cross-sections' own had a value for only 11, which missed by 0.02 eV on average, or as much as their size. Of the 16 classical barriers on the curves, 8 were under 0.1 eV, and the rest were 0.12 to 2.3 eV. So a high barrier or a small cross-section here doesn't show that the real capture is slow."}, "known_error": "A random sample, of 69 levels of 25 defects, was repeated in HSE06 in a cell about twice as large, at one k-point. In gaps over 2 eV the levels moved by 0.3% of the gap on average, the relaxation energies by 1.5% of their mean and the barriers by 5% of theirs. In narrower gaps those were 1.3%, 7% and 27%, the last mostly in a few cases. Cross-sections typically moved under twofold, but at worst by over 10⁵ (in Ge). By the later, fuller set of those repeats, about one in nine distances between the minima, and one in seven Huang–Rhys factors, moved by 10% or more. Searching 26 crossings in all coordinates changed their barriers by about 20% of their mean, and lowered 5 by over 0.1 eV. In a small cell, VASP's HSE06 repeated 172 sums of the two relaxation energies to 0.3% of their mean in the wider gaps, and to 0.5% in the narrower. In one more it ended in another electronic state, and was 55% higher. A barrier that rests on an extended curve is rough. Searching 61 defects again, with three times the random moves, found a lower state at 7 of their 183 stable charges (4%).", "definitions": "Q is the mass-weighted distance along the straight line from the higher charge's minimum (x = 0) to the lower's (x = 1). A charge's relaxation energy is its energy at the other's structure above its own minimum. Its phonon energy is from the cell's curvature along Q about that minimum, and its Huang–Rhys factor counts the phonons in its relaxation. A barrier on the curves is the least classical energy at which the two states meet, with the carrier at its band's edge. Tunnelling or a crossing off the line can make a real activation energy far lower, and a repulsive centre's field adds to it. Marcus's is (released − λ)²/4λ, for the mean relaxation energy λ, where the two are within twofold. A capture is inverted if it releases more than the final charge's relaxation energy. Light's energies are vertical ones, between the level and that band's edge. They're given where they lie in the gap and both charges keep the carrier on the defect, and don't show that it glows. A width is at half height, for a Gaussian. It takes one vibration along the line for all those in the cell, and so is narrower than they would give wherever soft and stiff ones both take part. A cross-section is for direct capture by many phonons alone, into one final structure, and is the coefficient over √(3kT/m), with the density-of-states mass. It leaves out capture through excited or hydrogen-like states, other vibrations, Auger capture and light, so a real one can be far larger. The carrier is taken to be in its band, though many oxides trap holes by themselves. A host's atom between the sites, with an empty site beside it, has sometimes just swung aside by about 1 Å, with its bonds whole. A small v is a vacancy.", "notes_with_values_in_HSE06_unless_they_name_another_method": ["In this host HSE06 traps a hole with no defect, about 0.35 eV from its band's edge. So a defect binds one only by as much as its level is deeper than that.", "Some of these results are doubtful; see the notes after them."], "band_gap_eV": {"HSE06": 5.62, "DD-r²SCAN": 6.33, "HISS": 6.49, "r²SCAN": 4.47}, "level_above_valence_band_eV": {"HSE06": 4.3, "DD-r²SCAN": 4.66, "HISS": 4.99, "r²SCAN": 3.48}, "distance_between_the_minima_u½Å": {"HSE06": 4.01, "DD-r²SCAN": 4.0, "HISS": 4.04, "r²SCAN": 3.86}, "longest_move_of_an_atom_Å": {"HSE06": 0.28, "DD-r²SCAN": 0.29, "HISS": 0.28, "r²SCAN": 0.31}, "part_of_each_relaxation_energy_from_ions_beyond_the_cell_eV": 0.29, "states": [{"charge": 3, "net_spin_μB": 0, "structure_in_HSE06": "One O lies between the sites, with 1 C at 1.40 Å, 2 Zr at 2.15 to 2.35 Å and 3 O at 2.28 to 2.71 Å. One C lies between the sites, with 3 O at 1.40 to 1.45 Å, 1 Hf at 2.20 Å and 2 Zr at 2.61 to 2.80 Å. One La lies on a 7-fold site of Hf, with 7 O at 2.20 to 2.89 Å. A 4-fold site of O is empty, 1.44 Å from the O, 1.41 Å from the C and 2.27 Å from the La. A 4-fold site of O is empty, 1.24 Å from the O, 2.58 Å from the C and 4.12 Å from the La. The two empty sites are 2.56 Å apart.", "relaxation_energy_eV": {"HSE06": 1.32, "DD-r²SCAN": 1.39, "HISS": 1.45, "r²SCAN": 1.22}, "phonon_energy_meV": {"HSE06": 23, "DD-r²SCAN": 24, "HISS": 25, "r²SCAN": 23}, "Huang_Rhys_factor": {"HSE06": 48.0, "DD-r²SCAN": 49.0, "HISS": 51.0, "r²SCAN": 44.0}}, {"charge": 2, "net_spin_μB": 1, "structure_in_HSE06": "One O lies between the sites, with 1 C at 1.39 Å, 2 Zr at 2.11 to 2.27 Å, 2 O at 2.26 to 2.35 Å and 1 La at 3.19 Å. One C lies between the sites, with 3 O at 1.39 to 1.43 Å, 1 Hf at 2.16 Å and 2 Zr at 2.66 to 2.79 Å. One La lies on a 7-fold site of Hf, with 8 O at 2.21 to 3.19 Å. A 4-fold site of O is empty, 1.16 Å from the O, 1.45 Å from the C and 2.25 Å from the La. A 4-fold site of O is empty, 1.51 Å from the O, 2.74 Å from the C and 4.12 Å from the La. The two empty sites are 2.56 Å apart. Of the host's other atoms, these have drawn together: Zr–O from 3.23 to 2.48 Å.", "relaxation_is_a_rough_one_from_an_extended_curve_in": "HSE06 and r²SCAN", "relaxation_energy_eV": {"HSE06": 1.13, "DD-r²SCAN": 1.14, "HISS": 1.21, "r²SCAN": 0.94}, "phonon_energy_meV": {"HSE06": 24, "DD-r²SCAN": 25, "HISS": 25, "r²SCAN": 23}, "Huang_Rhys_factor": {"HSE06": 39.0, "DD-r²SCAN": 38.0, "HISS": 40.0, "r²SCAN": 32.0}}], "electron_capture": {"reaction": "C_O–La_Hf(+3) + e⁻ → C_O–La_Hf(+2)", "centre": "attractive", "energy_released_eV": {"HSE06": 1.32, "DD-r²SCAN": 1.67, "HISS": 1.5, "r²SCAN": 0.99}, "barrier_rests_on_an_extended_curve_in": "HSE06, DD-r²SCAN, HISS and r²SCAN", "barrier_on_the_curves_eV": {"HSE06": 0.01, "DD-r²SCAN": "0.0 to 0.1, by where the extension begins", "HISS": 0.01, "r²SCAN": 0.0}, "Marcus's_barrier_eV": {"HSE06": 0.0, "DD-r²SCAN": 0.03, "HISS": 0.01, "r²SCAN": 0.0}, "emitted_light_eV": {"DD-r²SCAN": 0.54, "HISS": 0.29}, "absorbed_light_that_frees_the_carrier_eV": {"HSE06": 2.64, "DD-r²SCAN": 3.06, "HISS": 2.95, "r²SCAN": 2.21}, "doubts_on_the_cross_section": "The coupling along the line is very weak, as it is where symmetry forbids it, so other vibrations, or a band just past the edge, may carry the capture.", "direct_multiphonon_cross_section_at_300_K_cm²": {"HSE06": 1.5e-14, "HISS": 1.4e-14, "r²SCAN": 2e-14}, "its_range_among_the_hybrids_in_decades": 0.0, "in_HSE06": {"coupling_eV_per_u½Å": 0.0038, "coupling_taken_at": "C_O–La_Hf(+2)", "Sommerfeld_factor_at_300_K": 28.0, "coefficient_at_300_K_cm³_per_s": 1.3e-07, "cross_section_cm²": {"150 K": 3e-14, "450 K": 9.9e-15}, "its_activation_energy_near_300_K_eV": -0.03}}, "hole_capture": {"reaction": "C_O–La_Hf(+2) + h⁺ → C_O–La_Hf(+3)", "centre": "repulsive", "energy_released_eV": {"HSE06": 4.3, "DD-r²SCAN": 4.66, "HISS": 4.99, "r²SCAN": 3.48}, "barrier_on_the_curves_eV": {"DD-r²SCAN": "over 2.5", "HISS": "over 2.5"}, "Marcus's_barrier_eV": {"HSE06": 1.94, "DD-r²SCAN": 2.29, "HISS": "over 2.5", "r²SCAN": 1.33}, "emitted_light_eV": {"HSE06": 2.98, "DD-r²SCAN": 3.27, "HISS": 3.54, "r²SCAN": 2.25}, "its_width_at_0_K_eV": {"HSE06": 0.51, "DD-r²SCAN": 0.52, "HISS": 0.53, "r²SCAN": 0.5}, "absorbed_light_that_frees_the_carrier_eV": {"DD-r²SCAN": 5.8, "HISS": 6.2}, "doubts_on_the_cross_section": "In HSE06 the capture releases over three times its relaxation energy, where one vibration gives far too little, and other routes usually take over.", "direct_multiphonon_cross_section_at_300_K_cm²": {"HSE06": "under 1e-24", "DD-r²SCAN": "under 1e-24", "HISS": "under 1e-24", "r²SCAN": "under 1e-24"}, "in_HSE06": {"coupling_eV_per_u½Å": 0.007, "coupling_taken_at": "C_O–La_Hf(+2)", "Sommerfeld_factor_at_300_K": 0.00048}}, "agreement_between_methods": {"the_level_lies": {"in the gap's upper half": "HSE06, DD-r²SCAN, HISS and r²SCAN"}, "the_lower_barrier_on_the_curves_is": {"the electron's": "HSE06, HISS and r²SCAN"}, "the_electron's_capture_is": {"inverted": "HSE06, DD-r²SCAN, HISS and r²SCAN"}, "the_hole's_capture_is": {"inverted": "HSE06, DD-r²SCAN, HISS and r²SCAN"}, "range_of_λ_among_the_hybrids_as_percent_of_its_mean": 8}, "atoms_in_HSE06": {"orbital_that_takes_the_carrier": "By Löwdin's projections at x = 0.5 and one k-point, which can make like atoms differ, it has 39% on Hf3 (mostly d), 19% on Zr1 (mostly d) and 8% on Zr2 (mostly d), and 5% on the half of the atoms that is furthest from the defect.", "bonds_and_near_distances_that_change_most_Å_from_+3_to_+2": ["Zr1–Hf3 3.71 → 3.41", "Hf3–O13 2.874 → 3.118", "O1–Hf2 2.968 → 3.193", "O1–La1 3.402 → 3.188", "Zr2–O12 2.368 → 2.482", "Hf3–O11 2.020 → 2.125", "Zr1–O10 1.999 → 2.096"], "columns": "atom | place at x = 0, in Å from the defect's middle | move to x = 1, in Å | moments at x = 0 and 1, in μB | Bader charges likewise", "nearest_atoms": ["O1 | 0.28 0.31 0.75 | 0.04 -0.04 -0.27 | 0.00 0.04 | -1.31 -1.35", "C1 | 0.65 1.24 -0.23 | 0.02 0.07 -0.14 | 0.00 0.01 | 1.05 1.10", "La1 | -1.11 -1.49 -1.78 | 0.01 0.01 0.00 | 0.00 0.00 | 2.21 2.20", "O2 | 1.89 1.89 0.04 | 0.02 0.04 -0.05 | 0.00 0.00 | -1.27 -1.27", "O3 | -0.32 2.32 -0.14 | 0.00 0.00 -0.05 | 0.00 0.00 | -1.28 -1.30", "Zr1 | -1.74 1.05 0.82 | 0.11 -0.11 0.09 | 0.00 0.22 | 2.68 2.56", "Hf1 | 1.68 0.97 -2.16 | 0.03 0.03 -0.08 | 0.00 0.00 | 2.64 2.62", "O5 | 0.12 -0.03 4.16 | 0.04 0.02 0.15 | 0.00 0.03 | -1.41 -1.43", "O6 | -2.60 -0.26 -0.48 | 0.03 -0.03 0.03 | 0.00 0.00 | -1.37 -1.37", "Zr2 | 1.50 -1.69 0.91 | -0.07 0.03 0.01 | 0.00 0.07 | 2.72 2.69", "O7 | -0.33 -2.39 0.25 | -0.05 -0.01 0.01 | 0.00 0.02 | -1.35 -1.36", "O8 | 0.79 -2.51 -2.75 | 0.00 0.00 0.01 | 0.00 0.00 | -1.35 -1.35", "O9 | 0.12 0.04 -3.19 | 0.01 0.00 -0.02 | 0.00 0.00 | -1.39 -1.39", "Hf2 | 1.66 1.10 3.25 | -0.02 -0.02 0.01 | 0.00 0.05 | 2.77 2.75", "Hf3 | -1.23 -1.57 3.40 | 0.04 0.11 -0.12 | 0.00 0.35 | 2.78 2.44", "Zr3 | -4.04 -1.41 0.66 | -0.02 0.00 0.00 | 0.00 0.01 | 2.75 2.75", "Hf4 | -3.79 0.97 3.28 | -0.02 0.00 0.00 | 0.00 0.01 | 2.78 2.78", "Zr4 | 1.26 -1.36 5.65 | -0.03 -0.02 0.01 | 0.00 0.01 | 2.76 2.75", "O12 | 3.08 -2.88 2.22 | 0.04 -0.02 0.03 | 0.00 0.00 | -1.40 -1.40", "O13 | -3.14 -3.08 4.94 | -0.06 -0.05 0.06 | 0.00 0.00 | -1.38 -1.38"]}, "curves_in_HSE06": {"columns": "x | Q in u½Å | the cell's energy in eV above its own minimum, of C_O–La_Hf(+3) | of C_O–La_Hf(+2). Brackets mark a point that the curve leaves out, as one charge's electrons are changing their state there or before it, and a dash one that wasn't obtained.", "points": ["-1.52 | -6.10 | 2.611 | –", "-1.13 | -4.52 | 1.408 | –", "-0.75 | -2.99 | 0.606 | –", "-0.37 | -1.46 | 0.143 | (0.979)", "0.00 | 0.00 | 0.000 | (0.757)", "0.25 | 1.00 | 0.066 | 0.498", "0.50 | 2.00 | 0.261 | 0.242", "0.75 | 3.00 | 0.585 | 0.064", "1.00 | 4.01 | 1.035 | 0.000", "1.37 | 5.50 | 1.941 | 0.159", "1.72 | 6.88 | 3.029 | 0.614", "2.07 | 8.29 | 4.382 | 1.411", "2.43 | 9.74 | 6.046 | 2.611"]}, "host_crystal": {"primitive_cell_Å": ["0.0000 5.0511 0.0000", "-0.0077 0.0000 5.0781", "5.2654 0.0000 -0.0080"], "supercell_matrix": [[-2, 1, -1], [1, -2, -1], [-1, -2, 1]], "nearest_image_Å": 12.5, "means_over_directions_in_r²SCAN": {"optical_permittivity": 4.88, "static_permittivity": 23.6, "mean_longitudinal_optical_phonon_meV": 83}, "masses_of_one_band_and_valley_in_HSE06": {"electron": {"density_of_states": 1.8, "harmonic_mean": 1.8}, "hole": {"density_of_states": 2.5, "harmonic_mean": 1.7}}}, "notes_on_the_results": {"notes_with_values_in_HSE06_unless_they_name_another_method": ["In C_O–La_Hf(+3), C has left its site.", "C_O–La_Hf(+3) is never the lowest charge (a negative U), by at least 0.02 eV: +5 and +1 are equal at 2.85 eV from the valence band's edge.", "This C_O–La_Hf(+2) lies 1.25 eV above the lowest that was found at that charge, and so is metastable. The level between the two charges' lowest states is at 3.06 eV from the valence band's edge.", "In C_O–La_Hf(+2), C has left its site.", "C_O–La_Hf(+2) is never the lowest charge (a negative U), by at least 0.23 eV: +5 and +1 are equal at 2.85 eV from the valence band's edge.", "In DD-r²SCAN and HISS the carrier changes its orbital on the defect between the minima. The curves keep to one orbital, so barriers beyond that change are less sure."]}, "run_times": ["HSE06 relaxation and search for lower electronic states in our DFT code, 4 runs (144 atoms): 30 to 47 s each on one H100.", "HSE06 in our DFT code: both charges' relaxations, the points of both curves, and the searches for lower electronic states (144 atoms): 213 s on one H100.", "HSE06 relaxation of the perfect supercell, and band edges in the primitive cell, in our DFT code (144 atoms): 24 s on one H200.", "HSE06 electron–phonon couplings with the band edges in our DFT code (144 atoms): 144 s on one H100.", "DD-r²SCAN in our DFT code: both charges' relaxations, the points of both curves, and the searches for lower electronic states (144 atoms): 249 s on one H100.", "DD-r²SCAN relaxation of the perfect supercell, and band edges in the primitive cell, in our DFT code (144 atoms): 24 s on one H200.", "HISS in our DFT code: both charges' relaxations, the points of both curves, and the searches for lower electronic states (144 atoms): 296 s on one H100.", "HISS relaxation of the perfect supercell, and band edges in the primitive cell, in our DFT code (144 atoms): 34 s on one H200.", "r²SCAN in our DFT code: both charges' relaxations, the points of both curves, and the searches for lower electronic states (144 atoms): 846 s on 32 vCPUs (Intel Xeon 6975P-C).", "r²SCAN relaxation of the perfect supercell, and band edges in the primitive cell, in our DFT code (144 atoms): 17 s on 32 vCPUs (AMD EPYC)."]}